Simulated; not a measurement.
{"formula": "TiCoRuSi", "space_group": "F-43m", "property": "plasma frequency and Fermi velocity", "method": {"name": "r²SCAN", "program": "The DFT code and BoltzTraP2 26.3.1", "known_error": "In our tests on 28 metals, its plasma frequencies missed the measured ones by 13% in the median and were mostly too high, most of all in the magnets Fe and FeSn, at 1.7 and 2.6 times the measured."}, "notes": ["BoltzTraP2 interpolated the bands from 189 irreducible k-points. The sums over the Fermi surface are at 300 K, without spin–orbit coupling, averaged over magnetic domains. The plasma frequency is Drude's, unscreened. All electrons are taken to have one mean free path λ, which isn't calculated. Correlations that make electrons heavier are left out.", "These are the figures of the magnetic order that is given, and can change much with that order.", "The remaining notes are on the crystal's structure and ground state.", "r²SCAN puts the magnetic metals Cr, Fe and Co too low in energy beside many of their compounds, so one that has been made can seem unstable, most of all where that element is among its competing phases.", "r²SCAN can give a metal moments that are too large, or that the real one lacks, and can choose the wrong order."], "structure": {"cell": {"a": 5.862}, "sites": [["Ti", "4a", 0, 0, 0], ["Co", "4c", 0.25, 0.25, 0.25], ["Ru", "4d", 0.75, 0.75, 0.75], ["Si", "4b", 0.5, 0.5, 0.5]], "relaxed_in": "r²SCAN", "starting_structure": "a calculated one from the Open Quantum Materials Database"}, "values": {"plasma_frequency_eV": 3.0, "rms_fermi_velocity_1e5_m_per_s": 3.68, "resistivity_times_mean_free_path_1e-16_ohm_m2": 20.5}, "ground_state": {"method": "r²SCAN", "program": "dft", "energy_above_hull_meV_per_atom": 90, "magnetic_order": "antiferromagnetic"}, "notes_on_the_results": {"notes": ["On their own k-mesh, these sums have 0.32 states per eV and atom at the Fermi level."]}, "run_times": {"this_property": ["r²SCAN single point with band energies, 3 runs (8 atoms, 864 k-points, spin-polarised): from 14 s (bands at 84 k-points) to 29 s (bands at 320 k-points) on 16 vCPUs (AMD EPYC), summing to 60 s.", "BoltzTraP2, band interpolation and Boltzmann transport, 2 runs (8 atoms, 10 bands): 4 s (84 irreducible k-points) and 4 s (189 irreducible k-points) on 4 vCPUs (Intel Xeon).", "Together these used 17 vCPU-minutes."]}}